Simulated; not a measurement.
{"formula": "SbAs", "space_group": "R3m", "property": "relaxed structure and ground state", "method": {"name": "optB88-vdW", "program": "VASP 6.6.1", "in_general": "The crystal is relaxed with density functional theory in VASP, a plane-wave PAW code, using optB88-vdW, a nonlocal van der Waals functional, with spin. DFT starts from a learned potential's guess (PET-MAD or PET-OMat) where that lies near the starting structure, and from the starting structure too where the guess goes far. A few collinear magnetic orders are tried wherever a moment survives, and the relaxation keeps the starting symmetry unless such an order lowers it. All this is at 0 K, for perfectly ordered crystals, without zero-point energy, spin–orbit coupling or a Hubbard U. VASP gives the energies, forces and stresses, and our own optimiser moves the atoms and the cell, with the stress corrected for the finite cutoff.", "caveats": ["SbAs is usually described with Sb and As sharing the one site of arsenic's structure. This is an ordered model of it, in R3m."]}, "structure": {"cell": {"a": 4.104, "c": 11.152}, "sites": [["Sb", "3a", 0, 0, 0.232], ["As", "3a", 0, 0, 0.7726]], "relaxed_in": "optB88-vdW", "starting_structure": "a guess, made by ordering Sb and As on the sites of arsenic's structure, in the cell of an entry of the Crystallography Open Database", "before_relaxation": {"space_group": "R3m", "cell": {"a": 4.025, "c": 10.837}, "sites": [["Sb", "3a", 0, 0, 0.232], ["As", "3a", 0, 0, 0.768]]}}, "values": {"volume_Å3_per_atom": 27.11, "density_g_per_cm3": 6.02, "formation_energy_eV_per_atom": -0.01, "band_gap_eV": 0.0, "magnetic_order": "none"}, "notes_on_the_results": {"notes": ["Relaxed SbAs: space group R3m, 2 atoms in the primitive cell, 27.11 Å³ per atom, 6.02 g/cm³", "Neighbours: Sb has 6 As (3 at 2.76 and 3 at 3.31 Å) [SbAs₃ trigonal pyramid]. As has 6 Sb (3 at 2.76 and 3 at 3.31 Å).", "The strongest bonds, judged by their lengths, form layers, and the shortest contact between those is Sb–As at 3.31 Å. The longer bonds between the layers would make it count as three-dimensional if all were about 0.1 Å shorter, so calling it layered says little about how firmly the layers hold.", "Formation energy: −0.010 eV per atom, from rhombohedral Sb (space group R-3m) and grey As (space group R-3m).", "Magnetism: no moments survive from a start with parallel spins.", "Band gap (optB88-vdW): none, as the valence and conduction bands overlap, by at least 0.41 eV. The density of states at the Fermi level, averaged over about 0.1 eV, is 0.11 per eV per atom."]}, "run_times": {"this_calculation": ["The learned potential PET-MAD, first guess at the structure, which DFT may not use (2 atoms): 29 s on 4 vCPUs (AMD EPYC).", "VASP, optB88-vdW single point (2 atoms, 108 k-points, spin-polarised, light settings): 18 s on 16 vCPUs (AMD EPYC).", "The learned potential PET-OMat, finite-difference Hessian to precondition DFT's relaxation, 3 runs (2 atoms): 7 s each on 4 vCPUs (Intel Xeon), summing to 21 s.", "VASP, optB88-vdW relaxation, 3 runs (2 atoms): from 42 s (6×6×6 k-mesh, 4 steps) to 96 s (13×13×13 k-mesh, 3 steps) on 16 vCPUs (AMD EPYC), summing to 3.9 min.", "VASP, optB88-vdW single point with band energies (2 atoms, 800 k-points, bands at 1,128 k-points): 1.9 min on 16 vCPUs (AMD EPYC).", "Together these used 1.7 vCPU-hours."]}}